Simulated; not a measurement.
{"formula": "La4NiCo3O12", "space_group": "P-1", "property": "lattice thermal conductivity", "of": {"temperature_K": 300}, "method": {"name": "the phonons' Boltzmann equation with three-phonon, four-phonon and isotope scattering but none by spins, and wave-like tunnelling between branches, on forces from r²SCAN+U", "program": "The DFT code, phono3py 4.13 and FourPhonon 1.3, with our own scripts for the force constants", "known_error": "In our test of r²SCAN near 300 K on 44 crystals that are bonded in three dimensions, it lay typically 13% above single crystals' measured values and 50% above polycrystals', and one in ten was off by a factor of 2. None of those was a metal or a magnet, or held hydrogen."}, "notes": ["The crystal is taken as perfectly ordered, and any mixing of its elements on one kind of site, as in a solid solution, would usually lower the conductivity, and greatly if their masses differ widely.", "The conductivity is a mean over directions, for the perfect lattice as it is at 0 K, whether or not that survives to this temperature.", "The force constants were fitted to the forces in 142 randomly displaced supercells, with Born charges found by perturbation theory with PBEsol+U, on the crystal as relaxed in that, with a U of 3.32 eV on Co and 6.2 eV on Ni.", "The forces are those of the ferromagnetic state that was calculated, at 0 K. Heat that the spins carry is left out, and so is their scattering of phonons. That scattering would lower the lattice's part, above all where the spins are disordered. In our test at 300 K, MnF₂, MnO and MnTe, and NiO and Fe₂O₃ with a U, came out at 0.7 to 1.4 times their measured conductivities, but Cr₂O₃ at 3.4 times.", "The strongest bonds set the cubic forces' share, which says little of a loosely held atom.", "The carriers' medians are weighted by the heat that each mode carries, and that of the free path needn't be the product of the other two. These medians follow whichever modes still carry the heat, so more scattering can raise them.", "Branches are counted from the lowest at each wavevector.", "The phonons' mesh has 405 wavevectors, and a listed mode's share of the heat is that of all its equivalent wavevectors together. The modes nearest Γ also stand for the longer waves that the mesh misses, so their shares, and those of the lowest frequencies, depend on the mesh.", "Tunnelling between branches is in the conductivity, and is left out of the shares of the heat and of the medians.", "An element's sites are numbered in the order in which the structure lists them.", "The heat capacity and the diffusivity too are the vibrations' alone.", "Wavevectors q are in the reciprocal axes of the conventional cell.", "The remaining notes are on the crystal's structure and ground state.", "In our tests on oxides, the gap in r²SCAN with a U missed measured ones by 0.5 eV on average, and was about as often too wide as too narrow.", "r²SCAN+U can choose the wrong magnetic order, or give one to a crystal that really has none."], "structure": {"cell": {"a": 5.421, "b": 5.471, "c": 7.757, "alpha": 89.96, "beta": 90.13, "gamma": 90.68}, "sites": [["La", "2i", 0.0172, 0.5003, 0.249], ["La", "2i", 0.4788, 0.9928, 0.7513], ["Ni", "1a", 0, 0, 0], ["Co", "1b", 0, 0, 0.5], ["Co", "1e", 0.5, 0.5, 0], ["Co", "1h", 0.5, 0.5, 0.5], ["O", "2i", 0.0058, 0.0637, 0.744], ["O", "2i", 0.2215, 0.7318, 0.5363], ["O", "2i", 0.2376, 0.7204, 0.9659], ["O", "2i", 0.2765, 0.2294, 0.4677], ["O", "2i", 0.277, 0.2402, 0.0364], ["O", "2i", 0.4946, 0.5662, 0.2435]], "relaxed_in": "r²SCAN+U (U = 2.4 eV on Ni and 2.3 eV on Co)", "starting_structure": "a guess, made by putting other elements into another crystal's structure, and relaxing or resizing it with learned potentials"}, "values": {"conductivity_W_per_m_K": 3.8, "conductivity_by_axis_W_per_m_K": {"a": 4.1, "b": 4.2, "c": 3.0}, "isotopically_pure_conductivity_W_per_m_K": 3.8, "conductivity_in_100_nm_grains_W_per_m_K": 2.9, "conductivity_by_axis_within_one_100_nm_grain_W_per_m_K": {"a": 3.2, "b": 3.0, "c": 2.4}, "frequency_below_which_heat_is_carried_in_100_nm_grains_cm-1": {"50%": 75, "90%": 281}, "percent_of_heat_by_the_lowest_three_branches_in_100_nm_grains": 55, "lattice_thermal_diffusivity_mm2_per_s": 1.3, "isochoric_heat_capacity_MJ_per_m3_K": 2.91, "heat_carriers": {"median_free_path_nm": 21, "median_speed_km_per_s": 2.8, "median_lifetime_ps": 7.3, "percent_of_heat_capacity_that_carries_half_the_heat": 0.75}, "frequency_below_which_heat_is_carried_cm-1": {"50%": 58, "90%": 246}, "percent_of_heat_by_frequency_cm-1": {"0 to 50": 42, "50 to 100": 31, "100 to 150": 6, "150 to 200": 5, "200 to 250": 7, "250 to 300": 3, "300 to 350": 1, "350 to 400": 1, "over 400": 4}, "percent_of_heat_by_branch": {"1": 22, "2": 31, "3": 13, "4": 3, "5": 4, "6": 2, "7 to 60": 25}, "modes_that_carry_the_most_heat": [{"branch": 3, "at": "q = (0, 1/9, 0)", "equivalent_wavevectors": 2, "frequency_cm-1": 43, "speed_km_per_s": 6.0, "lifetime_ps": 37, "percent_of_heat": 6.1}, {"branch": 2, "at": "q = (1/9, 0, 0)", "equivalent_wavevectors": 2, "frequency_cm-1": 23, "speed_km_per_s": 3.3, "lifetime_ps": 60, "percent_of_heat": 3.1}, {"branch": 2, "at": "q = (0, 1/9, 0)", "equivalent_wavevectors": 2, "frequency_cm-1": 22, "speed_km_per_s": 3.3, "lifetime_ps": 55, "percent_of_heat": 2.7}, {"branch": 2, "at": "q = (0, 0, 1/5)", "equivalent_wavevectors": 2, "frequency_cm-1": 30, "speed_km_per_s": 3.4, "lifetime_ps": 28, "percent_of_heat": 2.0}, {"branch": 1, "at": "q = (1/9, 0, 0)", "equivalent_wavevectors": 2, "frequency_cm-1": 21, "speed_km_per_s": 3.1, "lifetime_ps": 39, "percent_of_heat": 1.7}, {"branch": 2, "at": "q = (1/9, 1/9, 0)", "equivalent_wavevectors": 2, "frequency_cm-1": 32, "speed_km_per_s": 3.2, "lifetime_ps": 39, "percent_of_heat": 1.6}, {"branch": 2, "at": "q = (1/9, −1/9, 0)", "equivalent_wavevectors": 2, "frequency_cm-1": 33, "speed_km_per_s": 3.3, "lifetime_ps": 34, "percent_of_heat": 1.6}, {"branch": 1, "at": "q = (0, 1/9, 0)", "equivalent_wavevectors": 2, "frequency_cm-1": 21, "speed_km_per_s": 3.0, "lifetime_ps": 37, "percent_of_heat": 1.5}], "heat_capacity_weighted_anharmonic_linewidth_percent_of_frequency": 2.6, "cubic_forces_at_classical_thermal_displacements_percent_of_harmonic": 15, "four_phonon_percent_of_heat_carrying_phonons_scattering": 7, "tunnelling_percent_of_conductivity": 14}, "ground_state": {"method": "r²SCAN+U", "program": "dft", "energy_above_hull_meV_per_atom": 2, "magnetic_order": "ferromagnetic", "kind_of_order_is_decided_in_this_method": false}, "notes_on_the_results": {"notes": ["The conductivity would be 7% higher without four-phonon scattering, and 1% lower in the relaxation-time approximation.", "Our own correction for the longest sound waves, which phono3py's mesh samples poorly, gives 12% of the conductivity.", "The grains' walls are taken to scatter every phonon. The conductivity in grains includes 0.54 W/(m K) of tunnelling, which was calculated again with the walls' scattering added to the modes' widths. The values by axis within one grain include tunnelling.", "Tunnelling isn't calculated again for the mean values without four-phonon scattering and with one isotope of each element, but is held at 0.54 W/(m K).", "By the fitted force constants, the lowest optical mode at Γ is 62 cm⁻¹, moving the atoms mostly along a, with 77% of its kinetic energy on La (46% on La2 and 31% on La1) and 23% on O; and the lowest mode of the waves that double the cell, at q = (0, 0, 1/2), is 51 cm⁻¹, moving the atoms mostly along a, with 72% of its kinetic energy on La (36% on La2 and 36% on La1) and 21% on O. A mode can be low because its atoms are heavy, so these shares needn't show which atom is held most loosely.", "A separate calculation of its harmonic spectrum, by frozen waves, found no imaginary mode at its own wavevectors."]}, "run_times": {"this_property": ["Drawing of randomly displaced supercells: 4 s on 4 vCPUs (AMD EPYC).", "r²SCAN+U single point, 146 runs (spin-polarised): from 55 s (60 atoms, 12 k-points) to 17 min (80 atoms, 12 k-points) on 16 vCPUs, summing to 8.6 h.", "PBEsol+U single point, 3 runs (20 atoms, spin-polarised): from 19 s (24 k-points, light settings) to 62 s (36 k-points) on 4 vCPUs (Intel Xeon), summing to 1.8 min.", "PBEsol+U single point, 2 runs (20 atoms, spin-polarised): 38 s (192 k-points) and 53 s (180 k-points) on 16 vCPUs (Intel Xeon).", "PBEsol+U search for the lowest filling of the orbitals, 2 runs (20 atoms, 12 k-points, spin-polarised, light settings): 38 s to 9.5 min each on 4 vCPUs (Intel Xeon).", "PBEsol+U relaxation (20 atoms, 90 k-points, spin-polarised, 7 steps): 74 s on 16 vCPUs (Intel Xeon).", "PBEsol+U single point with band energies, 2 runs (20 atoms, 180 k-points, spin-polarised): 41 s (bands at 29 k-points) and 1.8 min (bands at 276 k-points) on 16 vCPUs (Intel Xeon).", "PBEsol+U DFPT permittivity and Born charges with their ground state (20 atoms, 96 k-points, further k-points of its own for the field's response, spin-polarised): 15 min on 16 vCPUs (Intel Xeon).", "phono3py and FourPhonon, phonon Boltzmann transport with three-phonon scattering and randomly sampled four-phonon processes, after a fit of force constants to given forces (20 atoms, 405 three-phonon q-points): 19 min on 16 vCPUs (AMD EPYC).", "Together these used 149 vCPU-hours."]}}